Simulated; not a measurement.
{"formula": "Ba2CaB6O12", "space_group": "R-3c", "property": "electronic permittivity and Born charges", "method": {"name": "HSE06 perturbation theory, with the ions held, on the structure from r²SCAN", "program": "dft", "known_error": "In our tests of HSE06 on 19 crystals without moments, the electronic permittivity was typically 2% from the measured one, and at worst 35% too low."}, "notes": ["The indices and the reflectance, at normal incidence, hold well below the gap and above the vibrations, and the polarisability is by Clausius and Mossotti's relation. A single permittivity is a mean over directions, and the single index and the reflectance follow from the mean electronic permittivity. The principal indices are listed lowest first, and the birefringence is their spread.", "Tensors have x along a and y in the plane of a and b, and a Born tensor is that of the atom at its site's listed position, with a row for each direction of the field. An element's sites are numbered in the structure's order.", "The structure's stability wasn't tested in HSE06.", "The remaining notes are on the crystal's structure and ground state.", "The gap in r²SCAN is typically 20 to 30% too narrow, by our tests."], "structure": {"cell": {"a": 7.153, "c": 35.59}, "sites": [["Ba", "12c", 0, 0, 0.1462], ["Ca", "6a", 0, 0, 0.25], ["B", "36f", 0.0457, 0.2184, 0.4582], ["O", "36f", 0.0024, 0.2507, 0.7937], ["O", "36f", 0.0437, 0.2107, 0.5428]], "relaxed_in": "r²SCAN", "starting_structure": "a calculated one from the Materials Cloud three-dimensional crystals database, as copied in the data set Massive Atomic Diversity"}, "values": {"electronic_permittivity": 2.66, "refractive_index": 1.63, "principal_refractive_indices": [1.552, 1.671, 1.671], "birefringence": 0.119, "reflectance_below_the_gap": 0.058, "electronic_polarisability_Å3_per_formula_unit": 22.4, "electronic_permittivity_tensor": [[2.79, 0, 0], [0, 2.79, 0], [0, 0, 2.41]], "born_charges_e": [{"site": "Ba", "mean": 2.66, "tensor": [[2.81, 0.01, 0], [-0.01, 2.81, 0], [0, 0, 2.36]]}, {"site": "Ca", "mean": 2.45, "tensor": [[2.32, 0, 0], [0, 2.32, 0], [0, 0, 2.7]]}, {"site": "B", "mean": 2.08, "tensor": [[2.41, -0.32, 0], [-0.31, 2.97, 0.05], [0, 0.02, 0.85]]}, {"site": "O1", "mean": -1.78, "tensor": [[-2.36, 0.29, -0.08], [0.25, -1.63, -0.01], [-0.03, -0.09, -1.36]]}, {"site": "O2", "mean": -1.59, "tensor": [[-2.45, -0.45, 0.01], [-0.45, -1.58, 0.04], [0.02, 0.03, -0.72]]}]}, "ground_state": {"method": "r²SCAN", "program": "dft", "energy_above_hull_meV_per_atom": 0, "magnetic_order": "none"}, "run_times": {"this_property": ["HSE06 single point (42 atoms, 4 k-points): 14 s on 16 vCPUs (AMD EPYC).", "HSE06 DFPT permittivity and Born charges with their ground state (42 atoms, 4 k-points, further k-points of its own for the field's response): 57 s on 16 vCPUs (AMD EPYC).", "Together these used 19 vCPU-minutes."]}}